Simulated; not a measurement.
{"formula": "Ni4Zn5Ga", "space_group": "C2/m", "property": "Bader charges", "method": {"name": "r²SCAN, with Bader's analysis of the density", "program": "our DFT code", "known_error": "In our tests on over 100 crystals, our DFT code's and VASP's mean charges of an element differed by 0.01 e in the median, and by about 0.3 e at most, in perchlorates, where our DFT code's match a calculation with all the electrons."}, "notes": ["Sites are numbered by element in the order of the structure's list, and are given only where an element's atoms differ by 0.05 e or more.", "A Bader charge is not an oxidation state: in a salt it's usually smaller, and in an alloy it also counts how the atoms share the space.", "Our own script averages the atoms' charges, and gives any maximum of the density on a bond between two like atoms of a non-metal or metalloid to those atoms.", "Electrons between the atoms, as in an electride, count as an atom's unless the density has a maximum there."], "values": {"mean_charges_e": {"Ni": -0.31, "Zn": 0.19, "Ga": 0.3}, "charges_of_unlike_sites_e": {"Zn1": 0.25, "Zn2": 0.2, "Zn3": 0.15}, "mean_basin_volumes_Å3": {"Ni": 12.4, "Zn": 13.5, "Ga": 13.2}}, "structure": {"cell": {"a": 12.948, "b": 3.87, "c": 5.792, "beta": 116.14}, "sites": [["Ni", "4i", 0.1724, 0, 0.9169], ["Ni", "4i", 0.4854, 0, 0.2463], ["Zn", "2a", 0, 0, 0], ["Zn", "4i", 0.3234, 0, 0.3604], ["Zn", "4i", 0.3339, 0, 0.8082], ["Ga", "2c", 0, 0, 0.5]], "relaxed_in": "r²SCAN", "starting_structure": "a calculated one from the Alexandria database"}, "ground_state": {"method": "r²SCAN", "program": "our DFT code", "energy_above_hull_meV_per_atom": 59, "magnetic_order": "none"}, "run_times": {"this_property": ["Our DFT code, r²SCAN single point with Bader charges (10 atoms, 648 k-points): 21 s on 16 vCPUs (AMD EPYC)."]}}